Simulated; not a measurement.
{"series": "The step along [1-12] between (110) terraces, on the (11 9 -1) faces of fcc crystals", "what_changes": "the crystal", "about": "These values are gathered from the members' own records, and the series may have further members that aren't given here. A pair of members is compared in the methods that have both. The methods disagree on it if two put it in opposite orders, each by more than any stated margin, and it's otherwise too close to tell if one is within that margin. Signs are counted likewise. A percentage is null where the mean size is within the margin. Agreement between methods doesn't show that they're right.", "quantities": [{"quantity": "the step's energy, in meV/Å", "methods_and_checks": [{"for": ["Cu", "Rh"], "about": "Single points in VASP on PBEsol's structures, each stretched to the method's own bulk lattice, at 0 K and with no reconstruction. The slabs are about 18 Å thick, with 0.3 eV of smearing. The method missed our check against 13 measured step energies: r²SCAN+rVV10 was within 20% on Cu, Ag, Pt and Pb, but far off on TiN(111) and Nb(110). Its dipoles were 28% and 76% under two measured ones."}, {"for": ["Ir"], "about": "Single points in VASP on PBEsol's structures, each stretched to the method's own bulk lattice, at 0 K and with no reconstruction. The slabs are about 24 Å thick, with 0.3 eV of smearing. The method missed our check against 13 measured step energies: r²SCAN+rVV10 was within 20% on Cu, Ag, Pt and Pb, but far off on TiN(111) and Nb(110). Its dipoles were 28% and 76% under two measured ones."}], "members": [{"member": "Cu", "note": "The thinner slab moves PBEsol's dipole of 0.006 debye by 0.009, so the dipoles are only rough.", "r²SCAN+rVV10": 44.2, "PBEsol": 41.1, "RPBE": 29.2, "LDA": 43.3}, {"member": "Ir", "note": "A numerical check moves PBEsol's 282 meV by 37 meV, so the values may be off by about as much. The thinner slab moves PBEsol's dipole of -0.045 debye by 0.025, so the dipoles are only rough.", "r²SCAN+rVV10": 60.2, "PBEsol": 60.0, "RPBE": 47.4, "LDA": 61.7}, {"member": "Rh", "note": "In r²SCAN+rVV10, spin lowers the thinner slab by 40 meV for each period of step, so that method's values, which are without spin, aren't of its lowest state. The other methods weren't tried with spin. The thinner slab moves PBEsol's dipole of -0.009 debye by 0.064, so the dipoles are only rough.", "r²SCAN+rVV10": 64.2, "PBEsol": 63.0, "RPBE": 49.4, "LDA": 65.7}], "agreement": {"margin": 3.0, "all methods": {"on_each_member's_sign": {"agree": 3, "disagree": 0}, "on_each_pair's_order": {"agree": 2, "disagree": 0, "too_close_to_tell": 1}}, "PBEsol against r²SCAN+rVV10": {"on_each_member's_sign": {"agree": 3, "disagree": 0}, "on_each_pair's_order": {"agree": 2, "disagree": 0, "too_close_to_tell": 1}, "mean_difference": -1.5, "mean_absolute_difference_as_percent_of_the_mean_size": 2.7, "mean_absolute_difference_in_changes_between_members_as_percent_of_their_mean_size": 14.5}, "RPBE against r²SCAN+rVV10": {"on_each_member's_sign": {"agree": 3, "disagree": 0}, "on_each_pair's_order": {"agree": 2, "disagree": 0, "too_close_to_tell": 1}, "mean_difference": -14.2, "mean_absolute_difference_as_percent_of_the_mean_size": 25.3, "mean_absolute_difference_in_changes_between_members_as_percent_of_their_mean_size": 11.0}, "LDA against r²SCAN+rVV10": {"on_each_member's_sign": {"agree": 3, "disagree": 0}, "on_each_pair's_order": {"agree": 3, "disagree": 0}, "mean_difference": 0.7, "mean_absolute_difference_as_percent_of_the_mean_size": 2.3, "mean_absolute_difference_in_changes_between_members_as_percent_of_their_mean_size": 12.0}}}, {"quantity": "the step's dipole, in debye for each period", "methods_and_checks": [{"for": ["Cu", "Rh"], "about": "Single points in VASP on PBEsol's structures, each stretched to the method's own bulk lattice, at 0 K and with no reconstruction. The slabs are about 18 Å thick, with 0.3 eV of smearing. The method missed our check against 13 measured step energies: r²SCAN+rVV10 was within 20% on Cu, Ag, Pt and Pb, but far off on TiN(111) and Nb(110). Its dipoles were 28% and 76% under two measured ones."}, {"for": ["Ir"], "about": "Single points in VASP on PBEsol's structures, each stretched to the method's own bulk lattice, at 0 K and with no reconstruction. The slabs are about 24 Å thick, with 0.3 eV of smearing. The method missed our check against 13 measured step energies: r²SCAN+rVV10 was within 20% on Cu, Ag, Pt and Pb, but far off on TiN(111) and Nb(110). Its dipoles were 28% and 76% under two measured ones."}], "members": [{"member": "Cu", "note": "The thinner slab moves PBEsol's dipole of 0.006 debye by 0.009, so the dipoles are only rough.", "r²SCAN+rVV10": 0.003, "PBEsol": 0.006, "RPBE": 0.008, "LDA": 0.005}, {"member": "Ir", "note": "A numerical check moves PBEsol's 282 meV by 37 meV, so the values may be off by about as much. The thinner slab moves PBEsol's dipole of -0.045 debye by 0.025, so the dipoles are only rough.", "r²SCAN+rVV10": -0.055, "PBEsol": -0.045, "RPBE": -0.052, "LDA": -0.042}, {"member": "Rh", "note": "In r²SCAN+rVV10, spin lowers the thinner slab by 40 meV for each period of step, so that method's values, which are without spin, aren't of its lowest state. The other methods weren't tried with spin. The thinner slab moves PBEsol's dipole of -0.009 debye by 0.064, so the dipoles are only rough.", "PBEsol": -0.009, "RPBE": -0.02, "LDA": -0.006}]}]}